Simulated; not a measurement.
{"formula": "SrSbS2F", "space_group": "P-1", "property": "point defect", "of": {"defect": "interstitial H"}, "method": {"name": "r²SCAN+rVV10 supercell at one k-point, searched from several starting structures in PBEsol, relaxed in VASP, given its energies by single points in our DFT code, corrected for its size, and set against HSE06's band edges", "program": "VASP 6.6.1 for the supercells' structures, with our DFT code for their energies, our DFT code for the band edges and the permittivity, and pydefect 0.10.1 for the correction", "known_error": "Hydrogen's levels were 0.07 eV from measured ones on average in eight semiconductors; formation energies were 0.5 eV off for Schottky and Frenkel pairs, nearly all in halides, and a like calculation of neutral oxygen vacancies was 0.8 eV off. All those tests but the oxygen vacancies' had VASP's energies for the supercells, and not our DFT code's. The cells weren't relaxed again in our DFT code, which would usually change the energies only slightly."}, "notes": ["Charges from +1 to −1 were calculated, in a supercell of 80 atoms whose images lie 11.7 Å apart. There, at one mean-value k-point, away from Γ, VASP relaxed 13 defect structures with PBEsol, and then, with r²SCAN+rVV10, the best at each charge that the defect held. A relaxation stops, often at its first step in the second functional, once it is predicted to gain under 4 meV more in the first or 8 meV in the second, and that gain is counted. One that runs out of steps may have up to 50 meV left. The size correction (after Kumagai and Oba) uses a static permittivity of 10.0 to 14.3 by axis.", "Only its likeliest places were calculated, so a lower one may have been missed. Only the nearest neighbours are listed, so longer bonds may be left out.", "The remaining notes are on the crystal's structure and ground state.", "The gap in r²SCAN+rVV10 is typically 20 to 30% too narrow, by our tests."], "caution": "Some of these results are doubtful; see the notes after them.", "structure": {"cell": {"a": 5.785, "b": 5.857, "c": 13.34, "alpha": 85.58, "beta": 86.12, "gamma": 89.84}, "sites": [["Sr", "2i", 0.2318, 0.4792, 0.106], ["Sr", "2i", 0.2682, 0.0162, 0.8939], ["Sb", "2i", 0.2295, 0.9635, 0.3688], ["Sb", "2i", 0.2735, 0.5975, 0.6318], ["S", "2i", 0.1599, 0.3813, 0.3772], ["S", "2i", 0.2186, 0.9615, 0.1909], ["S", "2i", 0.2809, 0.5278, 0.8093], ["S", "2i", 0.335, 0.0203, 0.6291], ["F", "2i", 0.0001, 0.2489, 0.9993], ["F", "2i", 0.5, 0.2516, 0.9992]], "relaxed_in": "r²SCAN+rVV10", "starting_structure": "a calculated one from the Open Quantum Materials Database"}, "values": {"host_band_gap_eV": 2.06, "stable_charges": [1, -1], "further_charges_may_be_stable": true, "transition_levels": [{"charges": "+1/-1", "above_valence_band_eV": 1.86, "below_conduction_band_eV": 0.2}], "formation_energy_with_fermi_level_at_valence_band_top_eV": {"+1": -0.27, "-1": 3.45}, "formation_energy_with_fermi_level_in_mid_gap_eV": 0.76, "growth_for_these_energies": {"favours_the_defect": "most", "chemical_potentials_from_elements_at_0_K_eV": {"H": -0.71}, "in_equilibrium_with": ["H₂ gas at 1000 K and 1 bar"]}}, "ground_state": {"method": "r²SCAN+rVV10", "program": "our DFT code", "energy_above_hull_meV_per_atom": 0, "magnetic_order": "none"}, "notes_on_the_results": {"notes": ["Aligned by the mean electrostatic potential, HSE06's valence-band top lies 0.31 eV below r²SCAN+rVV10's, and its conduction-band bottom 0.16 eV above r²SCAN+rVV10's, whose gap is 1.59 eV with the supercell's settings. These values leave out spin–orbit coupling, which hardly changes the ground state's gap. Unless it is said below, a deep level stays put while those edges move, so its depth changes by that edge's shift.", "The formation energies and levels are from single points in our DFT code with r²SCAN+rVV10, at the same k-point, on the structures that VASP relaxed: the perfect cell's and the defect's at charges of +1 and −1. The elements' energies are our DFT code's too, as the chemical potentials are. The structures, the spins, the orbitals that decide which states count and the trapped electron's binding are VASP's. So are r²SCAN's own gap and band edges above.", "The level (+1/−1) is where those two charges cross, but the charge 0 may be stable between them, since the search for a trapped electron found only one that has at most a quarter of its orbital on any one atom, and whose depth this method can't give. The charge of −1 may not be stable at all, since the state at a charge of 0 may lie lower.", "At a charge of +1, it has 1 S at 1.37 Å. At a charge of −1, it has 1 Sb at 1.77 Å and 1 S at 2.08 Å.", "These further numbers aren't settled. At a charge of 0 the search for a trapped electron found one that is bound by 0.11 eV, but only 19% of it lies on its leading atom. The distortion that traps the electron costs 0.29 eV, so that its light would peak at 1.66 eV.", "H₂ is taken as no richer than at 1000 K and 1 bar, and all else is at 0 K. Steam and hydrogen's other gaseous compounds are counted only as solids at 0 K, so in a crystal that hydrogen reduces easily the true formation energy is higher. With the Fermi level less than 0.27 eV above the valence-band top its energy is below zero, so it would form until it had pushed the Fermi level back."]}, "run_times": {"this_property": ["Our DFT code, r²SCAN single point (20 atoms, 24 k-points): 19 s on 4 vCPUs (AMD EPYC).", "Our DFT code, r²SCAN single point (20 atoms, 100 k-points): 16 s on 16 vCPUs (AMD EPYC).", "Our DFT code, r²SCAN single point with band energies, 3 runs (20 atoms, 24 k-points): from 8 s (bands at 15 k-points) to 13 s (bands at 70 k-points) on 16 vCPUs (AMD EPYC), summing to 33 s.", "Our DFT code, HSE06 single point with band energies (20 atoms, 24 k-points, bands at 3 k-points): 2.0 min on 32 vCPUs (Intel Xeon).", "Our DFT code, r²SCAN single point with band energies (20 atoms, 50 k-points, bands at 4 k-points): 13 s on 16 vCPUs (Intel Xeon).", "Our DFT code, r²SCAN DFPT Γ-point phonons, permittivity and Born charges with their ground state (20 atoms, 36 k-points, further k-points of its own for the field's response): 4.0 min on 16 vCPUs (Intel Xeon).", "pydefect, finite-size charge corrections, 17 runs: 2 to 4 s each on 4 vCPUs, summing to 41 s.", "Our DFT code, r²SCAN+rVV10 single point, 3 runs (1 k-point): from 54 s (80 atoms) to 62 s (81 atoms, charged cell) on 4 vCPUs (Intel Xeon), summing to 2.9 min.", "Our DFT code, r²SCAN+rVV10 single point with band energies (20 atoms, 50 k-points, bands at 4 k-points): 39 s on 4 vCPUs (Intel Xeon).", "Its runs, timed or not, include those on the perfect crystal, and any on an element, but not those behind its hull of competing phases."]}}